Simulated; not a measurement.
{"formula": "Sn2SbSe", "space_group": "P4/mmm", "property": "orbital make-up of the electronic states", "method": {"name": "r²SCAN+rVV10, with Löwdin's projections of the states", "program": "our DFT code", "known_error": "In our tests on 61 crystals, our DFT code and VASP agreed within 0.05 eV on a centre and 1 point on a share nine times in ten, but another choice of orbitals often changes a share by 10 to 60% of itself, and typically moves a centre by 0.1 eV, or by 0.3 for an early metal's d and 0.7 for a metal's p."}, "notes": ["Our DFT code projects the states on free atoms' orbitals, made orthogonal by Löwdin's method, and our own script averages over energy, so counts and shares are approximate.", "A shell's centre is the mean energy of the middle 80% of its filled states, over all its element's atoms, and its marks are the means around their 10% and 90% points. Its count includes its share of the bonds, so a formally empty shell has one too.", "Energies are from the Fermi level, and states are counted down to −17 eV. A shell may have gaps between its marks, so its centre is a mean and needn't be a level. Weight in a distant band can pull a mark far out, and the centre too.", "Densities of states are of both spins, and are converged to about 5%, except beside narrow peaks and in dips. Those at the Fermi level are averaged over about 0.1 eV, so beside a steep edge they take in its tail.", "The rest of the states lies in shells that aren't named, such as most elements' outer s, or in no orbital, as between the atoms.", "These states are calculated without spin–orbit coupling, which would split Sb 5p, Se 4p and Sn 5p."], "values": {"filled_shells": {"Sn 5s": {"electrons_per_atom": 1.7, "centre_eV": -6.64, "lower_mark_eV": -10.0, "upper_mark_eV": -1.4}, "Sn 5p": {"electrons_per_atom": 2.1, "centre_eV": null, "lower_mark_eV": null, "upper_mark_eV": -1.0}, "Sb 5s": {"electrons_per_atom": 1.6, "centre_eV": -9.48, "lower_mark_eV": -11.1, "upper_mark_eV": -4.4}, "Sb 5p": {"electrons_per_atom": 3.4, "centre_eV": -3.28, "lower_mark_eV": -7.6, "upper_mark_eV": -0.7}, "Se 4p": {"electrons_per_atom": 4.5, "centre_eV": -3.36, "lower_mark_eV": -6.5, "upper_mark_eV": -1.5}}, "states_at_the_fermi_level_per_eV_per_atom": 0.4, "mean_states_per_eV_per_atom_in_ranges_from_the_fermi_level": {"−1.5 to 0 eV": 0.37, "−0.3 to 0 eV": 0.36, "0 to 0.3 eV": 0.38, "0 to 1.5 eV": 0.34}, "shares_at_the_fermi_level_percent": {"Sn 5p": 33, "Sb 5p": 30, "Sn 5s": 18, "Se 4p": 11, "Sb 5s": 3, "the rest": 5}, "states_at_the_fermi_level_per_eV_per_atom_of_its_element": {"Sn 5s": 0.14, "Sn 5p": 0.26, "Sb 5s": 0.043, "Sb 5p": 0.49, "Se 4p": 0.18}}, "structure": {"cell": {"a": 4.25, "c": 6.096}, "sites": [["Sn", "1a", 0, 0, 0], ["Sn", "1d", 0.5, 0.5, 0.5], ["Sb", "1b", 0, 0, 0.5], ["Se", "1c", 0.5, 0.5, 0]], "relaxed_in": "r²SCAN+rVV10", "starting_structure": "a calculated one from the Open Quantum Materials Database"}, "ground_state": {"method": "r²SCAN+rVV10", "program": "our DFT code", "energy_above_hull_meV_per_atom": 46, "magnetic_order": "none"}, "notes_on_the_results": {"notes": ["Part of Sn 5p lies far down, among the s bands, which pull its lower mark down to −11.1 eV, and can pull its centre too, which comes out at −3.99 eV, so neither is given as a value.", "Within 1.5 eV of the Fermi level the density of states, per eV and atom and averaged over about 0.1 eV, is highest (0.52) at the upper end of that range. Within 1.5 eV of the Fermi level it is lowest (0.17) at +0.85 eV."]}, "run_times": {"this_property": ["Our DFT code, r²SCAN+rVV10 single point with density of states (4 atoms, 384 k-points, 2,816-point k-mesh for the density of states): 33 s on 4 vCPUs (Intel Xeon)."]}}